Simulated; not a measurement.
{"formula": "W3Pt11", "space_group": "Amm2", "property": "relaxed structure and formation energy", "method": {"name": "r²SCAN", "program": "our DFT code", "known_error": "On alloys and other crystals with few anions or none in our tests, it missed measured formation enthalpies by 0.05 eV per atom and volumes by 1.5% on average. Its competing phases and elements may have used any of our builds. Put on one zero, their energies agreed within 0.13 meV per atom in nine of ten, but about one magnetic run in fifty ended in another state."}, "notes": ["A learned potential took the relaxation's first steps, and DFT finished it. No distortion of lower symmetry was looked for, except any that an order of spins or orbitals brings, so the crystal may be unstable against one.", "The values with spin–orbit coupling rest on a further run, with no atom moved. All the others leave it out. In our tests on six compounds, our DFT code and VASP differed by 0.01 eV per atom on average in the coupling's effect on the formation energy.", "The hull is built from a list of measured and predicted phases of these elements, in the same method. Most of those were relaxed by a learned potential and then loosely by DFT, which in a few left the potential's cell as it was.", "In our tests the cohesive energies of 22 transition metals missed by 0.4 eV per atom on average, and a compound carries its elements' errors in proportion.", "The states at the Fermi level are averaged over about 0.1 eV.", "A label such as W1 counts that element's sites, in the structure's order.", "The formation energy is relative to bcc W and fcc Pt.", "Our list of phases has no other structure of this formula, so none was compared."], "structure": {"cell": {"a": 4.57, "b": 19.346, "c": 4.826}, "sites": [["W", "2a", 0, 0, 0], ["W", "4e", 0.5, 0.1445, 0.3309], ["Pt", "2b", 0.5, 0, 0.3121], ["Pt", "4d", 0, 0.0705, 0.4996], ["Pt", "4d", 0, 0.141, 0.0122], ["Pt", "4d", 0, 0.2119, 0.4995], ["Pt", "4e", 0.5, 0.071, 0.8288], ["Pt", "4e", 0.5, 0.2148, 0.8289]], "relaxed_in": "r²SCAN", "before_relaxation": {"source": "a calculated one from the Open Quantum Materials Database", "space_group": "Amm2", "cell": {"a": 4.577, "b": 19.468, "c": 4.853}, "sites": [["W", "2a", 0, 0, 0], ["W", "4e", 0.5, 0.1443, 0.3316], ["Pt", "2b", 0.5, 0, 0.3139], ["Pt", "4d", 0, 0.0704, 0.5005], ["Pt", "4d", 0, 0.1412, 0.0115], ["Pt", "4d", 0, 0.212, 0.498], ["Pt", "4e", 0.5, 0.071, 0.8303], ["Pt", "4e", 0.5, 0.2146, 0.8294]]}}, "values": {"formation_energy_eV_per_atom": -0.257, "energy_above_hull_meV_per_atom": 27, "cohesive_energy_eV_per_atom": 6.43, "band_gap_eV": 0.0, "states_at_fermi_level_per_eV_per_atom": 0.65, "unenhanced_sommerfeld_coefficient_mJ_per_K2_per_mol_of_atoms": 1.54, "density_g_per_cm3": 21.0, "volume_Å3_per_atom": 15.24, "magnetic_order": "none", "formation_energy_with_spin_orbit_eV_per_atom": -0.232, "band_gap_with_spin_orbit_eV": 0.0, "states_at_fermi_level_with_spin_orbit_per_eV_per_atom": 0.67, "dimensions_of_bonding": 3, "is_polar": true, "nearest_neighbours_Å": {"Pt–Pt": 2.71, "W–Pt": 2.72}, "neighbours": {"W1 and W2": "12 Pt at 2.72 to 2.82 Å [anticuboctahedron]", "Pt1, Pt2 and Pt5": "8 Pt at 2.71 to 2.85 Å and 4 W at 2.74 to 2.82 Å [anticuboctahedron]", "Pt3 and Pt6": "9 Pt at 2.72 to 2.85 Å and 3 W at 2.72 to 2.78 Å [anticuboctahedron]", "Pt4": "10 Pt at 2.72 to 2.85 Å and 2 W at 2.75 Å [anticuboctahedron]"}, "shortest_distances_of_other_pairs_Å": {"W–W": 3.95}, "lowest_mixture_of_other_formulas": [{"formula": "WPt4", "space_group": "I4/m", "share_of_atoms": 0.893, "formation_energy_eV_per_atom": -0.276, "structure_is_by_analogy": true}, {"formula": "WPt2", "space_group": "Immm", "share_of_atoms": 0.107, "formation_energy_eV_per_atom": -0.348, "structure_is_from": "the Materials Project"}], "energy_above_that_mixture_meV_per_atom": 27}, "notes_on_the_results": {"notes": ["The relaxed crystal is itself among the listed phases, one from OQMD.", "No lower state came from starting with parallel or opposed spins."]}, "run_times": {"relaxation_and_ground_state": ["The learned potential PET-MAD, first guess at the structure, which DFT may not use (14 atoms): 11 s on 4 vCPUs (Intel Xeon).", "Our DFT code, r²SCAN single point, 3 runs (14 atoms): from 24 s (168 k-points, light settings) to 26 s (48 k-points, spin-polarised) on 4 vCPUs (Intel Xeon), summing to 75 s.", "Our DFT code, r²SCAN single point, 9 runs: from 12 s (14 atoms, 168 k-points, spin-polarised, light settings) to 30 s (28 atoms, 84 k-points, spin-polarised, light settings) on 16 vCPUs, summing to 2.8 min.", "Our DFT code, r²SCAN relaxation (14 atoms, 216 k-points, 5 steps): 18 s on 16 vCPUs (AMD EPYC).", "Our DFT code, r²SCAN single point with band energies (14 atoms, 192 k-points, bands at 194 k-points): 26 s on 16 vCPUs (AMD EPYC).", "Our DFT code, r²SCAN single point with density of states (14 atoms, 100 k-points, 800-point k-mesh for the density of states): 24 s on 16 vCPUs (AMD EPYC).", "Our DFT code, r²SCAN+SOC single point with density of states (14 atoms, 100 k-points, 800-point k-mesh for the density of states): 65 s on 16 vCPUs (AMD EPYC).", "Together these used 85 vCPU-minutes."]}}